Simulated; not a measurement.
{"formula": "MgTi3N", "space_group": "Pm-3m", "property": "relaxed structure and formation energy", "method": {"name": "r²SCAN", "program": "dft", "known_error": "On compounds other than oxides and halides in our tests, it missed measured formation enthalpies by 0.06 eV per atom and volumes by 1.6% on average. Its competing phases and elements may have used one too. Put on one zero, their energies agreed within 0.13 meV per atom in nine of ten, but about one magnetic run in fifty ended in another state."}, "notes": ["A learned potential took the relaxation's first steps, and DFT finished it. No distortion of lower symmetry was looked for, except any that an order of spins or orbitals brings, so the crystal may be unstable against one.", "The hull is built from a list of measured and predicted phases of these elements, in the same method. Most of those were relaxed by a learned potential and then loosely by DFT, which in a few left the potential's cell as it was.", "In our tests the cohesive energies of 22 transition metals missed by 0.4 eV per atom on average, and a compound carries its elements' errors in proportion.", "The states at the Fermi level are averaged over about 0.1 eV.", "The formation energy is relative to hcp Mg, ω-Ti (lower in r²SCAN than its usual form) and N₂ molecules."], "structure": {"cell": {"a": 4.178}, "sites": [["Mg", "1a", 0, 0, 0], ["Ti", "3c", 0, 0.5, 0.5], ["N", "1b", 0.5, 0.5, 0.5]], "relaxed_in": "r²SCAN", "before_relaxation": {"source": "a calculated one from the Open Quantum Materials Database", "space_group": "Pm-3m", "cell": {"a": 4.182}, "sites": [["Mg", "1a", 0, 0, 0], ["Ti", "3c", 0, 0.5, 0.5], ["N", "1b", 0.5, 0.5, 0.5]]}}, "values": {"formation_energy_eV_per_atom": -0.778, "energy_above_hull_meV_per_atom": 97, "cohesive_energy_eV_per_atom": 4.89, "band_gap_eV": 0.0, "states_at_fermi_level_per_eV_per_atom": 0.59, "unenhanced_sommerfeld_coefficient_mJ_per_K2_per_mol_of_atoms": 1.39, "density_g_per_cm3": 4.14, "volume_Å3_per_atom": 14.59, "magnetic_order": "none", "dimensions_of_bonding": 3, "is_polar": false, "nearest_neighbours_Å": {"Ti–N": 2.09, "Mg–Ti": 2.95}, "neighbours": {"Mg": "12 Ti at 2.95 Å [cuboctahedron]", "Ti": "2 N at 2.09 Å (180° apart), 4 Mg at 2.95 Å and 8 Ti at 2.95 Å", "N": "6 Ti at 2.09 Å [NTi₆ octahedron]"}, "lowest_mixture_of_other_formulas": [{"formula": "Ti2N", "space_group": "P4_2/mnm", "share_of_atoms": 0.6, "formation_energy_eV_per_atom": -1.458, "structure_is_from": "the Materials Project"}, {"formula": "Mg", "share_of_atoms": 0.2}, {"formula": "Ti", "share_of_atoms": 0.2}], "energy_above_that_mixture_meV_per_atom": 97}, "notes_on_the_results": {"notes": ["Another structure of this formula, one built by analogy with a form of Ti₃ZnN, in space group Cmcm, lies 12 meV per atom above the crystal.", "No lower state came from starting with parallel or opposed spins. The first, coarse run had moments, which died in the relaxation."]}, "run_times": {"relaxation_and_ground_state": ["The learned potential PET-MAD, first guess at the structure, which DFT may not use (5 atoms): 18 s on 4 vCPUs (Intel Xeon).", "r²SCAN single point, 11 runs: from 4 s (5 atoms, 128 k-points, spin-polarised) to 18 s (10 atoms, 6×6×6 k-mesh, spin-polarised, light settings) on 4 vCPUs, summing to 94 s.", "r²SCAN relaxation, 2 runs (5 atoms, 500 k-points, spin-polarised, 4 steps): 8 to 17 s each on 4 vCPUs (Intel Xeon).", "r²SCAN single point with band energies (5 atoms, 686 k-points, bands at 118 k-points): 7 s on 4 vCPUs (Intel Xeon 6975P-C).", "Together these used 9.6 vCPU-minutes."]}}